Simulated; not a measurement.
{"formula": "Cu3PS4", "space_group": "Pmn2_1", "property": "point defect", "of": {"defect": "F on S's site", "site": ["S", "4b", 0.2372, 0.668, 0.6183]}, "method": {"name": "DD-RSH-CAM supercell at one k-point, with the atoms held where r²SCAN left them after a search in PBEsol, and corrected for its size", "program": "VASP 6.6.1, with our DFT code for the band gap and the permittivities, and pydefect 0.10.1 for the correction", "known_error": "Seventeen donors' levels were 0.19 eV from measured ones on average, but the six deeper than 0.1 eV were 0.4 off and the worst 1.7."}, "notes": ["The remaining notes are on the crystal's structure and ground state.", "r²SCAN puts Cu's and Ag's filled d levels too high, so such a compound's gap is typically 0.6 to 1.1 eV too narrow, and can close."], "caution": "Some of these results are doubtful; see the notes after them.", "values": {"stable_charges": null, "transition_levels": null}, "structure": {"cell": {"a": 7.22, "b": 6.291, "c": 6.038}, "sites": [["Cu", "2a", 0, 0.1514, 0], ["Cu", "4b", 0.2471, 0.3248, 0.4924], ["P", "2a", 0, 0.8256, 0.5027], ["S", "2a", 0, 0.1355, 0.6231], ["S", "2a", 0, 0.8213, 0.158], ["S", "4b", 0.2372, 0.668, 0.6183]], "relaxed_in": "r²SCAN", "starting_structure": "a measured one from the Crystallography Open Database"}, "ground_state": {"method": "r²SCAN", "program": "our DFT code", "energy_above_hull_meV_per_atom": 0, "magnetic_order": "none"}, "notes_on_the_results": {"notes": ["Charges from +1 to −1 were calculated, in a supercell of 64 atoms whose images lie 11.3 Å apart. There, at one mean-value k-point, away from Γ, VASP relaxed ten defect structures with PBEsol, and then, with r²SCAN, the best at each charge that the defect held. A relaxation stops, often at its first step in the second functional, once it is predicted to gain under 4 meV more in the first or 8 meV in the second, and that gain is counted. One that runs out of steps may have up to 50 meV left. The size correction (after Kumagai and Oba) uses a static permittivity of 9.6 to 10.2 by axis. Of three sites it is on the one that is lowest at a charge of +1, by 0.36 and 0.42 eV in PBEsol. Its other charges were started only there, and on another site its levels may differ.", "VASP then ran DD-RSH-CAM on two of the defect's structures and on the perfect cell, with the atoms held. Those are the states that were stable in r²SCAN or might become so, and the hybrid hasn't tested any other charge. The valence-band top is the perfect cell's highest level, moved by r²SCAN's step from its k-point to the true top, and the gap of 2.6 eV is DD-RSH-CAM's by our DFT code. DD-RSH-CAM's share of exact exchange falls from 100% at short range to 12% at long range, which is the inverse of the crystal's electronic permittivity, and is half way between at 0.4 Å. In our tests DD-RSH-CAM gives Cu₂O its measured gap, but makes those of CuCl, CuBr and CuI 0.5 to 0.8 eV too wide.", "Its levels in DD-RSH-CAM aren't settled, since at a charge of 0 a carrier has a wide orbital, which in so small a cell gains up to 0.2 eV too much by exchange with itself.", "Counting from the valence-band top, the study from r²SCAN's energies, in HSE06's gap of 2.2 eV, has (0/−1) shallow, about 0.11 eV from the valence-band top by a hydrogen-like model. Not all of that study's levels are settled.", "These further numbers aren't settled. By DD-RSH-CAM's own states, at 0 and −1, (0/−1) lies 0.67 eV above the valence-band top. The energy of so spread a hole depends on the cell. At its one k-point, the perfect crystal's highest filled level lies 0.18 eV below the valence-band top, and the hole gains up to 0.21 eV by exchange with itself."]}, "run_times": {"this_property": ["Our DFT code, r²SCAN DFPT permittivity and Born charges with their ground state (16 atoms, 96 k-points, further k-points of its own for the field's response): 66 s on 16 vCPUs (AMD EPYC).", "Our DFT code, RPA@r²SCAN dielectric matrix at one q-point with its ground state (16 atoms, 2 k-points, 1,144 empty bands, 150 eV screening cutoff): 22 s on 16 vCPUs (AMD EPYC).", "Our DFT code, DD-RSH-CAM single point (16 atoms, 54 k-points): 76 s on 16 vCPUs (AMD EPYC).", "Our DFT code, DD-RSH-CAM's screened stand-in single point with band energies (16 atoms, 54 k-points, bands at 3 k-points): 1.9 min on 16 vCPUs (AMD EPYC).", "Our DFT code, r²SCAN single point (16 atoms, 36 k-points): 8 s on 4 vCPUs (AMD EPYC).", "Our DFT code, HSE06 single point with band energies (16 atoms, 54 k-points, bands at 3 k-points): 85 s on 16 vCPUs (AMD EPYC).", "Our DFT code, r²SCAN single point with band energies (16 atoms, 64 k-points, bands at 4 k-points): 13 s on 4 vCPUs (AMD EPYC).", "Our DFT code, r²SCAN DFPT Γ-point phonons, permittivity and Born charges with their ground state (16 atoms, 96 k-points, further k-points of its own for the field's response): 80 s on 16 vCPUs (AMD EPYC).", "pydefect, finite-size charge corrections, 10 runs: 2 to 3 s each on 4 vCPUs, summing to 23 s.", "Its runs, timed or not, include those on the perfect crystal, and the semilocal search for the defect's structures."]}}